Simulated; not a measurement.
{"formula": "MnPt4Zn3", "space_group": "I4/mmm", "property": "relaxed structure and formation energy", "method": {"name": "r²SCAN", "program": "our DFT code", "known_error": "On magnetic metals in our tests, it missed measured formation enthalpies by 0.08 eV per atom and volumes by 2% on average. Its competing phases and elements may have used any of our builds. Put on one zero, their energies agreed within 0.13 meV per atom in nine of ten, but about one magnetic run in fifty ended in another state."}, "notes": ["A learned potential took the relaxation's first steps, and DFT finished it. No distortion of lower symmetry was looked for, except any that an order of spins or orbitals brings, so the crystal may be unstable against one.", "The values with spin–orbit coupling rest on a further run, with no atom moved and the spins started along c. All the others leave it out. In our tests on six compounds, our DFT code and VASP differed by 0.01 eV per atom on average in the coupling's effect on the formation energy.", "The hull is built from a list of measured and predicted phases of these elements, in the same method. Most of those were relaxed by a learned potential and then loosely by DFT, which in a few left the potential's cell as it was.", "In our tests the cohesive energies of 22 transition metals missed by 0.4 eV per atom on average, and a compound carries its elements' errors in proportion.", "The states at the Fermi level are averaged over about 0.1 eV.", "A label such as Zn1 counts that element's sites, in the structure's order.", "The formation energy is relative to antiferromagnetic δ-Mn (lower in r²SCAN than its usual form), fcc Pt and hcp Zn.", "Our list of phases has no other structure of this formula, so none was compared.", "r²SCAN can give a metal moments that are too large, or that the real one lacks, and can choose the wrong order."], "values": {"formation_energy_eV_per_atom": -0.663, "energy_above_hull_meV_per_atom": 3, "cohesive_energy_eV_per_atom": 4.46, "band_gap_eV": 0.0, "states_at_fermi_level_per_eV_per_atom": 0.21, "unenhanced_sommerfeld_coefficient_mJ_per_K2_per_mol_of_atoms": 0.49, "density_g_per_cm3": 14.94, "volume_Å3_per_atom": 14.33, "magnetic_order": "antiferromagnetic", "kind_of_order_is_decided_in_this_method": true, "net_moment_μB_per_formula_unit": 0.0, "formation_energy_with_spin_orbit_eV_per_atom": -0.633, "band_gap_with_spin_orbit_eV": 0.0, "states_at_fermi_level_with_spin_orbit_per_eV_per_atom": 0.2, "dimensions_of_bonding": 3, "is_polar": false, "nearest_neighbours_Å": {"Pt–Zn": 2.65, "Mn–Pt": 2.69}, "neighbours": {"Mn": "8 Pt at 2.69 Å and 4 Zn at 2.86 Å [cuboctahedron]", "Pt": "6 Zn (2 at 2.65, 2 at 2.66 and 2 at 2.69 Å), 2 Mn at 2.69 Å and 4 Pt at 2.86 Å [cuboctahedron]", "Zn1": "8 Pt at 2.69 Å and 4 Mn at 2.86 Å [cuboctahedron]", "Zn2": "8 Pt (4 at 2.65 and 4 at 2.66 Å) and 4 Zn at 2.86 Å [cuboctahedron]"}, "lowest_mixture_of_other_formulas": [{"formula": "PtZn", "space_group": "P4/mmm", "share_of_atoms": 0.5, "formation_energy_eV_per_atom": -0.632, "structure_is_from": "the Materials Project"}, {"formula": "MnPt2Zn", "space_group": "I4/mmm", "share_of_atoms": 0.5, "formation_energy_eV_per_atom": -0.699, "structure_is_from": "the Materials Project"}], "energy_above_that_mixture_meV_per_atom": 3}, "structure": {"cell": {"a": 4.045, "c": 14.011}, "sites": [["Mn", "2a", 0, 0, 0], ["Pt", "8g", 0, 0.5, 0.1268], ["Zn", "2b", 0, 0, 0.5], ["Zn", "4e", 0, 0, 0.2507]], "relaxed_in": "r²SCAN", "before_relaxation": {"source": "a calculated one from the Alexandria database", "space_group": "I4/mmm", "cell": {"a": 4.053, "c": 14.306}, "sites": [["Mn", "2a", 0, 0, 0], ["Pt", "8g", 0, 0.5, 0.1253], ["Zn", "2b", 0, 0, 0.5], ["Zn", "4e", 0, 0, 0.2509]]}}, "notes_on_the_results": {"notes": ["The relaxed crystal is itself among the listed phases, one from Alexandria."]}, "run_times": {"relaxation_and_ground_state": ["The learned potential PET-OMat, first guess at the structure, which DFT may not use (8 atoms): 12 s on 4 vCPUs (AMD EPYC).", "Our DFT code, r²SCAN single point, 7 runs (spin-polarised): from 7 s (8 atoms, 72 k-points) to 28 s (16 atoms, 196 k-points, light settings) on 4 vCPUs, summing to 2.1 min.", "Our DFT code, r²SCAN single point, 2 runs (16 atoms, spin-polarised, light settings): 13 s (200 k-points) and 36 s (288 k-points) on 16 vCPUs.", "Our DFT code, r²SCAN relaxation (8 atoms, 400 k-points, spin-polarised, 5 steps): 17 s on 4 vCPUs (AMD EPYC 9R45).", "Our DFT code, r²SCAN single point with band energies (16 atoms, 392 k-points, bands at 111 k-points, spin-polarised): 4 s on one H100 GPU.", "Our DFT code, r²SCAN single point with density of states (16 atoms, 98 k-points, 784-point k-mesh for the density of states, spin-polarised): 68 s on 4 vCPUs (Intel Xeon Platinum 8488C).", "Our DFT code, r²SCAN+SOC single point with density of states (16 atoms, 98 k-points, 784-point k-mesh for the density of states): 20 s on one H100 GPU.", "Together these used 28 vCPU-minutes and 23 s of an H100."]}}